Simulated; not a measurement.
{"property": "how strain changes a hop's barrier", "host": "β-Si3N4", "formula": "Si3N4", "defect": "As on a site of N paired with a vacancy of N", "symbol": "As_N–v_N", "method": "Plane-wave PAW DFT, in a supercell of 168 sites with one k-point away from Γ, Gaussian smearing of 0.01 eV and no symmetry, at 0 K and without vibrations, dispersion or spin–orbit coupling. The starts are the lowest form and the highest saddle of the lowest path for long-range travel that a search with elastic bands had found in r²SCAN, without strain and with an older build. That path keeps the vacancy within 4.3 Å of the guest. r²SCAN relaxed the atoms to 0.005 eV/Å without strain, and to 0.01 at each strain of the series. The saddle, to twice those forces, came from a minimum-mode search that tested its curvature and order once but not its ends, and was mostly followed by relaxations across that mode and our own Newton steps along it. HSE06 and PBEsol each moved the atoms again, without strain. Each method has its own lattice and elastic constants, and its cutoff's middle is 570 eV in r²SCAN, 510 eV in HSE06 and 510 eV in PBEsol. Each relaxed cell was searched for lower electronic states. A strained one starts from the unstrained structure and magnetic order, so another form may come lower under strain. Dipoles come from the stress less the perfect supercell's, averaged over the defect's own symmetry. Charged formation energies have Kumagai and Oba's correction, with r²SCAN's static permittivity and its slope in the strain. Their dipoles take the band edge's own slope, in place of the program's estimated offset. A barrier is a plain difference of energies.", "known_error": "This kind missed its check against measurements. The main methods missed five measured migration volumes, all small, by 93% of their mean size on average. Only one was in a host with a gap, germanium, where r²SCAN has the right sign but over twice the size. No saddle's anisotropy was checked. A migration volume can depend on the supercell's size, mostly in oxides and Ge. In r²SCAN a larger supercell changed 13 of 77 migration volumes by over 10% and 0.5 Å³, with a median of 19% among those. Ten of them were among the 32 in oxides, and two among the five in Ge.", "definitions": "Strain and stress are positive in tension. The conventional cell's a lies along x and its b in the plane of x and y, and tensors are listed as xx, yy, zz, yz, xz and xy. The elastic dipole is minus the formation energy's slope in the strain, with the atoms' chemical potentials fixed. The relaxation volume is that energy's slope in the pressure, where 1 Å³ is 6.24 meV/GPa. It's the crystal's change of volume at a fixed number of sites. An atom's listed neighbours are only its nearest, and may leave out bonds that are over about a tenth longer. So these volumes and the series leave out the new site that a vacancy's atom may take elsewhere, which its formation volume and enthalpy would include. A charged defect's values depend on where its electrons go, and have the Fermi level tied to the valence band's top unless they name the conduction band. Where a strain splits either edge, dipoles and slopes take its mean. The barrier is the saddle's energy over the lowest form's, which needn't lie beside it, and leaves out the defect's formation. The migration dipole is the saddle's less the mean over the lowest form's orientations, and a positive migration volume means that pressure raises the barrier. Under biaxial strain the crystal is a film on the named plane with a free face, and under uniaxial stress a bar along the named direction with free sides, both by linear elasticity. Slopes are for the printed orientation under each equivalent plane or direction. The series takes at each sign the one that lowers the energy most, as if the defect could turn, and does so for the form and the saddle separately, so it gives the easiest copy of this hop, which needn't be enough for long-range travel. The barrier's slopes hold only while a strain splits the lowest form's orientations by less than kT.", "notes": ["This charge needn't be the stable one at a given Fermi level.", "Without strain, one such path runs only along one line, or any equivalent one, and the search found none as low that spreads further.", "At a biaxial strain of -2% in r²SCAN, the saddle may have changed its form, as an atom moved 0.18 Å, its spin moved and its energy is 22 meV lower than the stresses account for."], "host_crystal": {"space_group": "P6_3/m", "a_b_c_Å": {"r²SCAN": [7.605, 7.605, 2.906], "HSE06": [7.598, 7.598, 2.903], "PBEsol": [7.624, 7.624, 2.91]}, "volume_per_atom_Å3": {"r²SCAN": 10.4, "HSE06": 10.36, "PBEsol": 10.46}, "bulk_modulus_GPa": {"r²SCAN": 254, "HSE06": 257, "PBEsol": 241}, "elastic_constants_in_r²SCAN_GPa": {"C11": 436, "C12": 197, "C13": 113, "C33": 569, "C44": 109, "C66": 120}, "band_gap_eV": {"r²SCAN": 4.99, "HSE06": 5.78, "PBEsol": 4.18}, "gap_under_pressure_meV_per_GPa": {"r²SCAN": 14.4, "HSE06": 13.8, "PBEsol": 13.3}}, "lowest_form": {"charge": 1, "net_spin_μB": 0, "structure_in_r²SCAN": {"point_group_within_0.1_Å": "m", "in_words": "One As has 3 Si at 2.20 to 2.24 Å and 1 Si at 2.47 Å, and lies 0.77 Å from a site of N, which in the perfect crystal has 3 neighbours at a mean 1.74 Å. A site of N, which in the perfect crystal has 3 neighbours at a mean 1.73 Å, is empty, with 1 Si at 1.49 Å, 1 Si at 1.78 Å and 1 Si at 2.15 Å from its middle. The host's other largest moves are Si by 0.76 Å, Si by 0.43 Å, N by 0.35 Å and N by 0.35 Å.", "nearest_atoms_Å": ["As 0.68 -0.82 0.00", "Si -1.49 -0.42 0.00", "Si -2.14 1.84 0.00", "Si 1.35 1.55 0.00", "Si 1.62 -2.02 1.64", "Si 1.62 -2.02 -1.64", "N 2.01 1.27 1.55", "N 2.01 1.27 -1.55"]}, "Bader_charges_and_volumes_in_r²SCAN": "As -1.85 e and 24.9 Å³; the perfect host's N -2.41 e and 15.9 Å³; the perfect host's Si +3.22 e and 3.1 Å³", "elastic_dipole_eV": {"r²SCAN": [32.9, 1.2, 20.0, 0.0, 0.0, -2.0], "HSE06": [32.2, 1.1, 19.4, 0.0, 0.0, -1.7], "PBEsol": [28.0, 2.1, 17.3, 0.0, 0.0, -1.9]}, "relaxation_volume_Å3": {"r²SCAN": 11.3, "HSE06": 10.9, "PBEsol": 10.5}, "relaxation_volume_with_the_Fermi_level_at_the_conduction_band_Å3": {"r²SCAN": 13.7, "HSE06": 13.2, "PBEsol": 12.6}}, "saddle": {"charge": 1, "net_spin_μB": 0, "structure_in_r²SCAN": {"point_group_within_0.1_Å": "1", "in_words": "One As has 1 N at 2.09 Å and 3 Si at 2.20 to 2.27 Å, and lies 0.52 Å from a site of N, which in the perfect crystal has 3 neighbours at a mean 1.73 Å. One Si lies between the sites, with 2 N at 1.64 to 1.70 Å, 1 As at 2.20 Å and 1 Si at 2.28 Å. One N lies between the sites, with 2 Si at 1.64 to 1.67 Å. A site of Si, which in the perfect crystal has 4 neighbours at a mean 1.73 Å, is empty, with 1 As at 1.66 Å and 1 N at 1.87 Å from its middle. A site of N, which in the perfect crystal has 3 neighbours at a mean 1.74 Å, is empty, with 2 Si at 1.55 to 1.63 Å from its middle. A site of N, which in the perfect crystal has 3 neighbours at a mean 1.74 Å, is empty, with 2 Si at 1.78 to 1.86 Å from its middle. The host's other largest moves are Si by 0.41 Å, Si by 0.41 Å and N by 0.32 Å.", "nearest_atoms_Å": ["Si 0.08 0.08 -0.80", "As -1.45 -1.14 0.20", "N 0.71 1.33 0.06", "Si 0.25 -0.53 2.52", "Si 2.33 -1.61 1.25", "Si -0.03 2.22 1.25", "N 0.90 -0.94 -1.88", "Si -0.20 2.08 -1.85", "N -1.55 -1.20 2.28", "Si -3.33 0.04 -0.27", "Si -1.80 -3.32 -0.31"]}, "elastic_dipole_eV": {"r²SCAN": [13.4, 26.9, 24.9, -0.1, 2.3, 7.7], "HSE06": [13.8, 27.1, 23.5, -0.4, 2.4, 7.9], "PBEsol": [11.7, 23.8, 22.2, 0.0, 1.8, 7.0]}, "relaxation_volume_Å3": {"r²SCAN": 13.7, "HSE06": 13.3, "PBEsol": 12.7}, "relaxation_volume_with_the_Fermi_level_at_the_conduction_band_Å3": {"r²SCAN": 16.0, "HSE06": 15.6, "PBEsol": 14.8}}, "hop": {"largest_moves_between_its_ends": "N by (0.7, -0.6, 1.1) Å", "barrier_eV": {"r²SCAN": 4.89, "HSE06": 4.96, "PBEsol": 4.51}, "migration_dipole_eV": {"r²SCAN": [-3.6, 9.9, 4.9, -0.1, 2.3, 7.7], "HSE06": [-2.9, 10.4, 4.0, -0.4, 2.4, 7.9], "PBEsol": [-3.4, 8.7, 4.9, 0.0, 1.8, 7.0]}, "migration_volume_Å3": {"r²SCAN": 2.3, "HSE06": 2.4, "PBEsol": 2.2}, "slopes_of_the_barrier": {"meV_per_%_of_biaxial_strain": {"(0 0 1)": {"r²SCAN": -43, "HSE06": -59, "PBEsol": -32}}, "meV_per_%_of_strain_under_uniaxial_stress": {"[1 0 0]": {"r²SCAN": 84, "HSE06": 77, "PBEsol": 77}, "[1 1 0]": {"r²SCAN": -155, "HSE06": -161, "PBEsol": -140}, "[0 1 0]": {"r²SCAN": 34, "HSE06": 33, "PBEsol": 35}}}, "classical_rates_with_an_assumed_prefactor_of_1e13_per_s": {"at_400_°C": {"log10_of_hops_per_s": {"r²SCAN": -23.6, "HSE06": -24.2, "PBEsol": -20.7}, "factor_at_1_GPa_of_pressure": {"r²SCAN": 0.78, "HSE06": 0.77, "PBEsol": 0.79}, "range_of_the_methods_in_decades": 3.4}, "at_1000_°C": {"log10_of_hops_per_s": {"r²SCAN": -6.3, "HSE06": -6.7, "PBEsol": -4.8}, "factor_at_1_GPa_of_pressure": {"r²SCAN": 0.88, "HSE06": 0.87, "PBEsol": 0.88}, "range_of_the_methods_in_decades": 1.8}}}, "agreement_of_the_methods": "Each of the defect's volumes and slopes has 3 methods. Of the 9 that aren't close to zero, they agree on every sign, and their range is a median 8% of the largest size.", "series_in_r²SCAN": {"hydrostatic_pressure": {"volume_change_%": [-1.5, 0.0, 1.5], "pressure_GPa": [3.93, 0.0, -3.69], "lowest_form": {"mean_distance_from_As_to_its_3_nearest_Si_Å": [2.218, 2.227, 2.237], "mean_distance_from_an_empty_site_of_N_to_its_neighbours_Å": [1.79, 1.807, 1.825]}, "saddle": {"mean_distance_from_As_to_its_1_nearest_N_Å": [2.079, 2.087, 2.096], "mean_distance_from_an_empty_site_of_N_to_its_neighbours_less_any_that_has_left_its_site_Å": [1.687, 1.706, 1.725]}, "barrier_eV": [4.935, 4.885, 4.825]}, "biaxial_strain_on_(0 0 1)": {"strain_%": [-2.0, -1.0, 0.0, 1.0, 2.0], "stress_GPa": [-12.22, -6.0, 0.0, 5.76, 11.26], "volume_change_per_unit_strain": 1.6, "lowest_form": {"mean_distance_from_As_to_its_3_nearest_Si_Å": [2.206, 2.216, 2.227, 2.239, 2.249], "mean_distance_from_an_empty_site_of_N_to_its_neighbours_Å": [1.746, 1.777, 1.807, 1.839, 1.873]}, "saddle": {"mean_distance_from_As_to_its_1_nearest_N_Å": [2.388, 2.138, 2.087, 2.059, 2.042], "mean_distance_from_an_empty_site_of_N_to_its_neighbours_less_any_that_has_left_its_site_Å": [1.712, 1.696, 1.706, 1.719, 1.732]}, "barrier_eV": [4.888, 4.917, 4.885, 4.832, 4.759]}, "uniaxial_stress_along_[1 0 0]_unless_another_is_named": {"strain_%": [-1.0, 0.0, 1.0], "stress_GPa": [-3.38, 0.0, 3.43], "volume_change_per_unit_strain": 0.46, "lowest_form": {"direction": ["[1 1 0]", null, "[1 0 0]"], "mean_distance_from_As_to_its_3_nearest_Si_Å": [2.226, 2.227, 2.232], "mean_distance_from_an_empty_site_of_N_to_its_neighbours_Å": [1.798, 1.807, 1.823]}, "saddle": {"direction": ["[1 0 0]", null, "[1 1 0]"], "mean_distance_from_As_to_its_1_nearest_N_Å": [2.093, 2.087, 2.065], "mean_distance_from_an_empty_site_of_N_to_its_neighbours_less_any_that_has_left_its_site_Å": [1.702, 1.706, 1.704]}, "barrier_eV": [4.937, 4.885, 4.966]}}, "run_times": ["r²SCAN relaxation and search for lower states of the perfect supercell, in the DFT code (168 atoms): 95 s on 8 vCPUs (AMD EPYC).", "r²SCAN relaxation and search for lower states, in the DFT code (167 atoms): 159 s on 8 vCPUs (AMD EPYC).", "r²SCAN relaxations and searches for lower states under strain of the perfect supercell, in the DFT code, 4 runs (168 atoms): 158 to 314 s each on 8 vCPUs (AMD EPYC).", "r²SCAN relaxations and searches for lower states under strain, in the DFT code (167 atoms): 1,288 s on 8 vCPUs (AMD EPYC).", "r²SCAN saddle search and search for lower states, in the DFT code (167 atoms): 1,059 s on 8 vCPUs (AMD EPYC).", "r²SCAN saddle searches and searches for lower states under strain, in the DFT code (167 atoms): 5,269 s on 8 vCPUs (AMD EPYC).", "HSE06 relaxation and search for lower states of the perfect supercell, in the DFT code (168 atoms): 25 s on one H200.", "HSE06 relaxation and search for lower states, in the DFT code (167 atoms): 23 s on one H200.", "HSE06 saddle search and search for lower states, in the DFT code (167 atoms): 38 s on one H200.", "PBEsol relaxation and search for lower states of the perfect supercell, in the DFT code (168 atoms): 61 s on 8 vCPUs (AMD EPYC).", "PBEsol relaxation and search for lower states, in the DFT code (167 atoms): 107 s on 8 vCPUs (AMD EPYC).", "PBEsol saddle search and search for lower states, in the DFT code (167 atoms): 146 s on 8 vCPUs (AMD EPYC)."]}